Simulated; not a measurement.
{"formula": "Ba3Pd2Zn9", "space_group": "Immm", "property": "electric field gradients and quadrupole couplings", "method": {"name": "r²SCAN", "program": "our DFT code", "known_error": "In our tests on 74 crystals, 83 quadrupole couplings of various elements lay typically 10% from the measured ones, and within 25% four times in five, though small ones can be far off."}, "notes": ["The gradients are for atoms at rest. Vzz is the tensor's principal value of largest size. A coupling is the size of eQVzz/h, for the isotope's tabulated quadrupole moment Q (Stone, IAEA, INDC(NDS)-0833, 2021). A site's number counts its element's sites in the structure's order.", "The gradient at Pd is what is left of large parts that cancel. In our repeats of gradients over 0.3 × 10²¹ V/m² that passed our other checks, our DFT code's and VASP's sizes differed by over a quarter at 3 of 36 sites of Pd and 12 of 55 of Pt."], "caution": "Some of these results are doubtful; see the notes after them.", "structure": {"cell": {"a": 4.405, "b": 9.837, "c": 14.469}, "sites": [["Ba", "2a", 0, 0, 0], ["Ba", "4i", 0, 0, 0.2841], ["Pd", "4h", 0, 0.1662, 0.5], ["Zn", "2d", 0.5, 0, 0.5], ["Zn", "8l", 0, 0.2931, 0.1025], ["Zn", "8l", 0, 0.3343, 0.361]], "relaxed_in": "r²SCAN", "starting_structure": "a calculated one from the Alexandria database"}, "values": {"sites": {"Ba1": {"Vzz_1e21_V_per_m2": -4.24, "asymmetry": 0.42, "isotope": "137Ba", "quadrupole_coupling_size_MHz": 24.2, "highest_NQR_line_MHz": 12.4}, "Ba2": {"Vzz_1e21_V_per_m2": -5.26, "asymmetry": 0.87, "isotope": "137Ba", "quadrupole_coupling_size_MHz": 30.0, "highest_NQR_line_MHz": 16.8}, "Pd": {"Vzz_1e21_V_per_m2": -3.59, "asymmetry": 0.87, "isotope": "105Pd", "quadrupole_coupling_size_MHz": 57.3, "highest_NQR_line_MHz": 15.5}, "Zn1": {"Vzz_1e21_V_per_m2": -0.82, "asymmetry": 0.44, "Vzz_axis": "along a", "isotope": "67Zn", "quadrupole_coupling_size_MHz": 2.42, "highest_NQR_line_MHz": 0.7}, "Zn2": {"Vzz_1e21_V_per_m2": 8.12, "asymmetry": 0.29, "Vzz_axis": "at 78° to its shortest bond (to Zn)", "isotope": "67Zn", "quadrupole_coupling_size_MHz": 24.0, "highest_NQR_line_MHz": 7.07}, "Zn3": {"Vzz_1e21_V_per_m2": 6.16, "asymmetry": 0.47, "Vzz_axis": "at 86° to its shortest bond (to Zn)", "isotope": "67Zn", "quadrupole_coupling_size_MHz": 18.2, "highest_NQR_line_MHz": 5.24}}}, "ground_state": {"method": "r²SCAN", "program": "our DFT code", "energy_above_hull_meV_per_atom": 85, "magnetic_order": "none"}, "notes_on_the_results": {"notes": ["At Zn1, a coarser mesh of k-points changes the gradient by 13%.", "At Ba1, Ba2 and Pd, a coarser mesh of k-points may change the gradient by up to a quarter, or by 0.04 × 10²¹ V/m² where it is small.", "Where the asymmetry is near 1, Vzz's sign and axis say little."]}, "run_times": {"this_property": ["Our DFT code, r²SCAN single point with electric field gradients, 2 runs (14 atoms): 10 s (288 k-points) and 30 s (675 k-points) on 16 vCPUs."]}}